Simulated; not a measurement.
{"formula": "Zn2Sn2SbAs3", "space_group": "C2", "property": "effective masses", "method": {"name": "r²SCAN+rVV10 without spin–orbit coupling or phonons, as the bare bands' conductivity masses, averaged over each edge's carriers at 300 K", "program": "The DFT code and BoltzTraP2 26.3.1"}, "notes": ["A carrier's mass is the harmonic mean over directions.", "The distance to the next band is the least at one k-point, among the states within 0.1 eV of the edge.", "A density-of-states mass gives the effective density of states at 300 K, and can lie under the conductivity mass where a band isn't parabolic.", "Spin–orbit coupling on its heavy atoms can change the masses markedly.", "The remaining notes are on the crystal's structure and ground state.", "The ground state's two gaps alone don't show whether spin–orbit coupling has inverted the bands.", "With spin–orbit coupling a gap in r²SCAN+rVV10 is usually too narrow, unless the bands are inverted, so it needn't be nearer the real one than the gap without."], "caution": "Some of these results are doubtful; see the notes after them.", "structure": {"cell": {"a": 13.327, "b": 5.943, "c": 5.957, "beta": 116.45}, "sites": [["Zn", "4c", 0.1313, 0, 0.8671], ["Sn", "4c", 0.1276, 0.4762, 0.3873], ["Sb", "2a", 0, 0.7681, 0], ["As", "2b", 0, 0.2107, 0.5], ["As", "4c", 0.2498, 0.7371, 0.7708]], "relaxed_in": "r²SCAN+rVV10", "starting_structure": "a calculated one from the Open Quantum Materials Database"}, "values": {"electron_mass_mₑ": 0.027, "electron_masses_by_direction_mₑ": {"at 21° from a": 0.022, "along b": 0.029, "at 21° from the normal to the ab plane": 0.035}, "electron_density_of_states_mass_mₑ": 0.023, "effective_density_of_conduction_states_at_300_K_per_cm3": 8.7e+16, "conduction_bottom_at": "Γ", "distance_to_the_next_conduction_band_eV": 1.04, "hole_mass_mₑ": 0.22, "hole_masses_by_direction_mₑ": {"at 19° from a": 0.11, "along b": 0.32, "at 19° from the normal to the ab plane": 1.2}, "hole_density_of_states_mass_mₑ": 0.45, "effective_density_of_valence_states_at_300_K_per_cm3": 7.6e+18, "valence_top_at": "Γ", "distance_to_the_next_valence_band_eV": 0.02}, "ground_state": {"method": "r²SCAN+rVV10", "program": "dft", "energy_above_hull_meV_per_atom": 14, "magnetic_order": "none"}, "notes_on_the_results": {"notes": ["The gap of these bands, 0.16 eV, is well under HSE06's with spin–orbit coupling, 0.40, so a light band's mass is probably too light.", "A check of the slopes at some points suggests that the interpolation makes the holes about 8% too light.", "The remaining notes are on the crystal's structure and ground state.", "In r²SCAN+rVV10, a gap as narrow as this crystal's is often half the real one, or less."], "on_the_method": {"known_error": "These bands' gap is far from HSE06's, which our tests don't cover, and a light band's mass can then be off by a factor of two or more."}}, "run_times": {"this_property": ["r²SCAN+rVV10 single point with band energies, 5 runs (8 atoms, 128 k-points): from 15 s (bands at 72 k-points) to 35 s (bands at 320 k-points) on 16 vCPUs (AMD EPYC), summing to 2.0 min.", "r²SCAN+rVV10 single point with band energies (8 atoms, 128 k-points, bands at 36 k-points): 42 s on 4 vCPUs (AMD EPYC).", "BoltzTraP2, band interpolation and Boltzmann transport (8 atoms, 4 bands, 614 irreducible k-points): 26 s on 4 vCPUs (AMD EPYC).", "Together these used 37 vCPU-minutes."]}}